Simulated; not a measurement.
{"formula": "NaTlCaBr4", "space_group": "Imma", "property": "band gap", "method": {"name": "HSE06, without phonons or spin–orbit coupling, but for the values that name the coupling", "program": "dft", "known_error": "In our tests on ten halides of Tl or Pb, HSE06 without spin–orbit coupling missed the measured gap by 0.3 eV on average, either way."}, "notes": ["The change that spin–orbit coupling makes to the gap is from HSE06 made self-consistent with it.", "In our tests on five halides of Tl or Pb, HSE06's gap with the coupling was 0.4 to 1.0 eV narrower than the measured one.", "Coordinates of k are in the reciprocal axes of the conventional cell."], "caution": "The crystal's structure or ground state is in some doubt; see the notes after the results.", "structure": {"cell": {"a": 8.833, "b": 10.134, "c": 10.429}, "sites": [["Na", "4a", 0, 0, 0], ["Tl", "4e", 0, 0.25, 0.6934], ["Ca", "4c", 0.25, 0.25, 0.25], ["Br", "8h", 0, 0.0637, 0.2718], ["Br", "8i", 0.2067, 0.25, -0.0216]], "relaxed_in": "r²SCAN+rVV10", "starting_structure": "a calculated one from the Alexandria database"}, "values": {"band_gap_eV": 4.63, "gap_type": "indirect", "valence_top_at": "zone-boundary point k = (0.5, 0.5, 0.5)", "conduction_bottom_at": "zone-boundary point k = (0, 0.5, 0.5)", "least_direct_gap_eV": 4.81, "least_direct_gap_at": "zone-boundary point k = (0, 0.5, 0.5)", "band_gap_with_spin_orbit_eV": 4.34, "least_direct_gap_with_spin_orbit_eV": 4.51}, "ground_state": {"method": "r²SCAN+rVV10", "program": "dft", "energy_above_hull_meV_per_atom": 61, "band_gap_eV": 4.14, "band_gap_with_spin_orbit_eV": 3.84, "magnetic_order": "none"}, "notes_on_the_results": {"notes": ["The remaining notes are on the crystal's structure and ground state.", "The crystal's relaxation moved far from the starting structure."]}, "run_times": {"this_property": ["HSE06 single point with band energies, 2 runs (14 atoms): 22 s (2×2×2 k-mesh, bands at 1 k-point) and 28 s (16 k-points, bands at 5 k-points) on 16 vCPUs.", "HSE06+SOC single point with band energies (14 atoms, 2×2×2 k-mesh, bands at 1 k-point): 26 s on 16 vCPUs (AMD EPYC).", "Together these used 20 vCPU-minutes."]}}